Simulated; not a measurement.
{"formula": "SrCl2", "space_group": "Fm-3m", "property": "Seebeck coefficient against doping and temperature", "of": {"carriers": "electrons"}, "method": {"name": "Boltzmann equation at a constant relaxation time, on HSE06's bands with spin–orbit coupling, as our own script fitted them to its levels and r²SCAN's", "program": "The DFT code and BoltzTraP2 26.3.1", "known_error": "In our only tests with gaps over 1 eV in r²SCAN, on three oxides and TiCoSb, whose gaps reach 2.2 eV, it fell short of all 14 measured coefficients, typically by a third."}, "notes": ["BoltzTraP2 interpolated the bands from 128 k-points that symmetry leaves distinct, and misses further points near the edges by about 1 meV.", "Each mass is that of one parabolic band with as many electrons and the same conductivity or Seebeck coefficient.", "While one sign of carrier conducts, the coefficient depends on how the relaxation time changes with energy, and not on its length. The second set of values has scattering in proportion to the density of states, which in doped crystals missed measurements by more, nearly always falling short, and sometimes had the wrong sign.", "Doping only moves the Fermi level in the static crystal's bands, which is crude at 10²¹ per cm³. Phonon drag and polarons are left out, and whether the crystal can be so doped or so heated isn't calculated.", "The remaining notes are on the crystal's structure and ground state.", "A real form can lie above another if it is made at high pressure or temperature. DFT can also misrank two forms, as r²SCAN puts rutile above anatase, and hcp Co above bcc.", "The gap of a halide in r²SCAN+rVV10 is typically 25 to 35% too narrow, by our tests."], "caution": "The crystal's structure or ground state is in some doubt; see the notes after the results.", "structure": {"cell": {"a": 6.951}, "sites": [["Sr", "4a", 0, 0, 0], ["Cl", "8c", 0.25, 0.25, 0.25]], "relaxed_in": "r²SCAN+rVV10", "starting_structure": "a measured one from the Crystallography Open Database"}, "values": {"net_doping_per_cm3": [1e+18, 1e+19, 1e+20, 1e+21], "seebeck_coefficient_microvolt_per_K": {"300 K": [-377, -194, -107, -47], "600 K": [-535, -345, -197, -89], "900 K": [-639, -444, -266, -123]}, "seebeck_coefficient_with_scattering_by_density_of_states_microvolt_per_K": {"300 K": [-316, -134, 11, -24], "600 K": [-414, -220, -57, -39], "900 K": [-492, -296, -120, -51]}, "conductivity_over_relaxation_time_1e18_per_ohm_m_s": {"300 K": [0.071, 0.7, 5.9, 42], "600 K": [0.06, 0.59, 5.3, 41], "900 K": [0.051, 0.5, 4.7, 39]}, "fermi_level_above_the_conduction_band_bottom_eV": {"300 K": [-0.04, 0.03, 0.15, 0.34], "600 K": [-0.17, -0.04, 0.11, 0.33], "900 K": [-0.33, -0.15, 0.05, 0.31]}, "conductivity_mass_in_electron_masses": {"300 K": [0.4, 0.4, 0.48, 0.68], "600 K": [0.47, 0.48, 0.54, 0.69], "900 K": [0.56, 0.56, 0.59, 0.72]}, "seebeck_mass_in_electron_masses": {"300 K": [0.4, 0.42, 0.84, 1.6], "600 K": [0.69, 0.73, 1.0, 1.6], "900 K": [1.0, 1.1, 1.2, 1.5]}, "highest_power_factor_over_relaxation_time_1e10_W_per_m_K2_s": {"300 K": 10, "600 K": 33, "900 K": 59}, "doping_at_that_power_factor_per_cm3": {"300 K": 4e+20, "600 K": 7e+20, "900 K": 9e+20}, "seebeck_coefficient_at_that_power_factor_microvolt_per_K": {"300 K": -73, "600 K": -104, "900 K": -127}, "with_a_coefficient_of_at_least_100_microvolt_per_K": {"highest_power_factor_over_relaxation_time_1e10_W_per_m_K2_s": {"300 K": 8.4}, "doping_at_that_power_factor_per_cm3": {"300 K": 2e+20}, "seebeck_coefficient_at_that_power_factor_microvolt_per_K": {"300 K": -100}}, "gap_of_these_bands_eV": 6.67}, "ground_state": {"method": "r²SCAN+rVV10", "program": "dft", "energy_above_hull_meV_per_atom": 9, "magnetic_order": "none"}, "notes_on_the_results": {"notes": ["The bands are r²SCAN's, corrected by a fit to HSE06's own levels at 56 k-points. Near the edges the fit misses a point that is left out of it by about 1 meV, on average.", "The bands have a gap of 6.67 eV, against a gap of 5.98 eV in r²SCAN with spin–orbit coupling.", "Within 0.3 eV of their bottom, the conduction bands have minima at Γ (one valley) and at X (3 valleys, 0.15 eV higher). Valleys with a barrier of under 15 meV between them count as one.", "The highest power factor is sought among the dopings of 10¹⁷ to 10²¹ per cm³ that give the coefficient the carriers' own sign, and leave the Fermi level within 0.5 eV of the gap. At 300 K its coefficient is under 100 μV/K in size, so the carriers' own conduction of heat would leave a poor thermoelectric.", "The remaining notes are on the crystal's structure and ground state.", "The crystal lies 9 meV per atom above another structure of this formula, one built by analogy with a form of EuCl₂, in space group Pnma."]}, "run_times": {"this_property": ["r²SCAN single point, 2 runs (3 atoms): 5 s (5×5×5 k-mesh) and 5 s (432 k-points) on 4 vCPUs (AMD EPYC).", "r²SCAN single point with band energies, 3 runs (3 atoms, 5×5×5 k-mesh): from 3 s (bands at 6 k-points) to 5 s (bands at 47 k-points) on 4 vCPUs (AMD EPYC), summing to 12 s.", "r²SCAN+SOC single point with band energies, 5 runs (3 atoms, 5×5×5 k-mesh): from 5 s (bands at 8 k-points) to 13 s (bands at 95 k-points) on 4 vCPUs (AMD EPYC), summing to 41 s.", "Gaussian-process model of a hybrid's correction to the bands, 3 runs: 1 to 2 s each on 4 vCPUs (AMD EPYC), summing to 4 s.", "HSE06+SOC single point with band energies, 2 runs (3 atoms, 4×4×4 k-mesh, light settings): 15 s (bands at 20 k-points) and 16 s (bands at 28 k-points) on 16 vCPUs (AMD EPYC).", "BoltzTraP2, band interpolation and Boltzmann transport (3 atoms, 6 bands, 128 irreducible k-points): 6 s on 4 vCPUs (AMD EPYC).", "BoltzTraP2, band interpolation and search for valleys (3 atoms, 6 bands, 128 irreducible k-points): 3 s on 4 vCPUs (Intel Xeon).", "Together these used 13 vCPU-minutes."]}}